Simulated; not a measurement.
{"formula": "K4TlBr5", "space_group": "I4/m", "property": "spin–orbit splittings at the band edges", "method": {"name": "r²SCAN with spin–orbit coupling", "program": "dft", "known_error": "In our tests on 11 semiconductors with no atom heavier than tellurium, r²SCAN's split-off energies were typically 5% under the measured ones (in Carrier and Wei, arXiv:cond-mat/0403409), while its gaps are usually too narrow, and its spin splittings have had only one test against measurement (Sakano et al., arXiv:1205.3005)."}, "notes": ["The bands, and so the gap, were made self-consistent with spin–orbit coupling, with no atom moved.", "The crystal has an inversion, which with time reversal keeps every level twofold, so no band's spins are split.", "Coordinates of k are in the reciprocal axes of the conventional cell.", "The remaining notes are on the crystal's structure and ground state.", "Without spin–orbit coupling, the gap in r²SCAN+rVV10 of a halide of Tl or Pb is typically about 10% too narrow.", "With spin–orbit coupling a gap in r²SCAN+rVV10 is usually too narrow, so it needn't be nearer the real one than the gap without."], "values": {"r²SCAN_gap_without_the_coupling_eV": 4.14, "r²SCAN_gap_with_the_coupling_eV": 3.64, "valence_top_at": "zone-boundary point k = (0.5, 0.5, 0.5)", "conduction_bottom_at": "zone-boundary point k = (0.5, 0.5, 0.5)", "valence_spin_splitting_meV": 0, "valence_spin_splitting_coefficient_α_eV_Å": 0, "conduction_spin_splitting_meV": 0, "conduction_spin_splitting_coefficient_α_eV_Å": 0}, "structure": {"cell": {"a": 10.364, "c": 6.553}, "sites": [["K", "8h", 0.2006, 0.398, 0], ["Tl", "2a", 0, 0, 0], ["Br", "2b", 0, 0, 0.5], ["Br", "8h", 0.101, 0.6964, 0]], "relaxed_in": "r²SCAN+rVV10", "starting_structure": "a calculated one from the Alexandria database"}, "ground_state": {"method": "r²SCAN+rVV10", "program": "dft", "energy_above_hull_meV_per_atom": 6, "magnetic_order": "none"}, "notes_on_the_results": {"notes": ["Without the coupling, the conduction edge at the zone-boundary point k = (0.5, 0, 0.5) has three levels within 622 meV. With it, the second pair of levels there lies 980 meV higher than the first, and the third 1.25 eV higher. The closest fit to one threefold level has a split-off energy of 998 meV. That doesn't count as a value, since levels so far apart may be unrelated, and fit by chance.", "Without the coupling, the valence edge isn't a threefold level that lies clear of the other bands, so it gets no split-off energy."]}, "run_times": {"this_property": ["r²SCAN single point, 2 runs (10 atoms): 8 s (32 k-points) and 11 s (108 k-points) on 4 vCPUs (AMD EPYC).", "r²SCAN single point with band energies, 2 runs (10 atoms, 32 k-points): 9 s (bands at 29 k-points) and 11 s (bands at 38 k-points) on 4 vCPUs (AMD EPYC).", "r²SCAN+SOC single point with band energies (10 atoms, 32 k-points, with a search for the band edges over many further k-points): 13 s on 16 vCPUs (Intel Xeon).", "Together these used 6.1 vCPU-minutes."]}}